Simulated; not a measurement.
{"formula": "SrMg2GeSi", "space_group": "I4mm", "property": "plasma frequency and Fermi velocity", "method": {"name": "r²SCAN", "program": "The DFT code and BoltzTraP2 26.3.1", "known_error": "In our tests on 28 metals, its plasma frequencies missed the measured ones by 13% in the median and were mostly too high, most of all in the magnets Fe and FeSn, at 1.7 and 2.6 times the measured."}, "notes": ["BoltzTraP2 interpolated the bands from 180 irreducible k-points. The sums over the Fermi surface are at 300 K, without spin–orbit coupling. The plasma frequency is Drude's, unscreened. All electrons are taken to have one mean free path λ, which isn't calculated. Correlations that make electrons heavier are left out."], "structure": {"cell": {"a": 4.507, "c": 11.294}, "sites": [["Sr", "2a", 0, 0, 0], ["Mg", "4b", 0, 0.5, 0.2492], ["Ge", "2a", 0, 0, 0.3896], ["Si", "2a", 0, 0, 0.6121]], "relaxed_in": "r²SCAN", "starting_structure": "a calculated one from the Open Quantum Materials Database"}, "values": {"plasma_frequency_eV": 2.65, "rms_fermi_velocity_1e5_m_per_s": 5.36, "resistivity_times_mean_free_path_1e-16_ohm_m2": 39.7, "lowest_plasma_frequency_eV": 2.55, "highest_plasma_frequency_eV": 2.84, "resistivity_times_mean_free_path_along_best_axis_1e-16_ohm_m2": 33.8, "resistivity_times_mean_free_path_along_worst_axis_1e-16_ohm_m2": 43.4}, "ground_state": {"method": "r²SCAN", "program": "dft", "energy_above_hull_meV_per_atom": 10, "magnetic_order": "none"}, "notes_on_the_results": {"notes": ["The plasma frequency is 2.55 eV in the ab plane and 2.84 along c, with a root mean square of 2.65. On their own k-mesh, these sums have 0.21 states per eV and atom at the Fermi level.", "The resistivity times λ is 43.4 × 10⁻¹⁶ Ω m² in the ab plane and 33.8 along c, with a harmonic mean of 39.7."]}, "run_times": {"this_property": ["r²SCAN single point with band energies, 3 runs (5 atoms, 400 k-points): from 7 s (bands at 66 k-points) to 16 s (bands at 180 k-points) on 4 vCPUs (AMD EPYC), summing to 37 s.", "BoltzTraP2, band interpolation and Boltzmann transport, 2 runs (5 atoms, 5 bands): 6 s (66 irreducible k-points) and 6 s (180 irreducible k-points) on 4 vCPUs (AMD EPYC).", "Together these used 3.3 vCPU-minutes."]}}